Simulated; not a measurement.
{"formula": "Ag3Ga2AlSe6", "space_group": "I-4", "property": "lattice thermal conductivity", "of": {"temperature_K": 300}, "method": {"name": "the phonons' Boltzmann equation with three-phonon, four-phonon and isotope scattering, and wave-like tunnelling between branches, on forces from r²SCAN", "program": "The DFT code, phono3py 4.13 and FourPhonon 1.3, with our own scripts for the force constants", "known_error": "In our test of r²SCAN near 300 K on 7 crystals with such strongly damped phonons, it was typically a factor of 1.4 from the measured value, and mostly too low."}, "notes": ["Ga and Al are ordered here on sites with like surroundings, over which a real sample may mix them at random. The conductivity is the ordered model's. Scattering by disorder is left out, so the disordered alloy's may be several times lower, above all where it mixes unlike masses.", "The conductivity is a mean over directions, for the perfect lattice as it is at 0 K, whether or not that survives to this temperature.", "The force constants were fitted to the forces in 70 randomly displaced supercells, with Born charges found by perturbation theory with r²SCAN.", "The strongest bonds set the cubic forces' share, which says little of a loosely held atom.", "The carriers' medians are weighted by the heat that each mode carries, and that of the free path needn't be the product of the other two. These medians follow whichever modes still carry the heat, so more scattering can raise them.", "Branches are counted from the lowest at each wavevector.", "The phonons' mesh has 294 wavevectors, and a listed mode's share of the heat is that of all its equivalent wavevectors together. The modes nearest Γ also stand for the longer waves that the mesh misses, so their shares, and those of the lowest frequencies, depend on the mesh. The four-phonon rates are sampled at random, so the lifetime and share of a mode that is scattered mostly that way can be far off.", "Tunnelling between branches is in the conductivity, and is left out of the shares of the heat and of the medians.", "This cell is nearly made up of copies of a smaller one, whose branches it folds together, so tunnelling's share isn't settled. In our test, on structures that a learned potential relaxed and with its forces, practically pure MgO, Si and AlN in cells of 16 to 64 atoms got 11 to 25% less conductivity than in their own cells, and up to 22% of it counted as tunnelling, against under 1%.", "An element's sites are numbered in the order in which the structure lists them.", "Wavevectors q are in the reciprocal axes of the conventional cell.", "The remaining notes are on the crystal's structure and ground state.", "r²SCAN puts Cu's and Ag's filled d levels too high, so such a compound's gap is typically 0.6 to 1.1 eV too narrow, and can close."], "caution": "Some of these results are doubtful; see the notes after them.", "values": {"conductivity_W_per_m_K": 0.72, "conductivity_by_axis_W_per_m_K": {"a": 0.75, "b": 0.75, "c": 0.66}, "isotopically_pure_conductivity_W_per_m_K": 0.72, "conductivity_in_100_nm_grains_W_per_m_K": 0.59, "conductivity_by_axis_within_one_100_nm_grain_W_per_m_K": {"a": 0.62, "b": 0.62, "c": 0.51}, "frequency_below_which_heat_is_carried_in_100_nm_grains_cm-1": {"50%": 34, "90%": 105}, "percent_of_heat_by_the_lowest_three_branches_in_100_nm_grains": 38, "lattice_thermal_diffusivity_mm2_per_s": 0.45, "isochoric_heat_capacity_MJ_per_m3_K": 1.58, "heat_carriers": {"median_free_path_nm": 14, "median_speed_km_per_s": 1.5, "median_lifetime_ps": 6.5, "percent_of_heat_capacity_that_carries_half_the_heat": 0.48}, "frequency_below_which_heat_is_carried_cm-1": {"50%": 29, "90%": 96}, "percent_of_heat_by_frequency_cm-1": {"0 to 20": 41, "20 to 40": 27, "40 to 60": 15, "60 to 80": 3, "80 to 100": 5, "100 to 120": 2, "120 to 140": 2, "140 to 160": 1, "over 160": 4}, "percent_of_heat_by_branch": {"1": 18, "2": 20, "3": 11, "4": 1, "5": 3, "6": 1, "7 to 72": 46}, "modes_that_carry_the_most_heat": [{"branch": 2, "at": "q = (1/7, 0, 0)", "equivalent_wavevectors": 4, "frequency_cm-1": 16, "speed_km_per_s": 1.9, "lifetime_ps": 63, "percent_of_heat": 9.9}, {"branch": 3, "at": "q = (0, 0, 1/3)", "equivalent_wavevectors": 2, "frequency_cm-1": 12, "speed_km_per_s": 3.5, "lifetime_ps": 120, "percent_of_heat": 8.9}, {"branch": 2, "at": "q = (1/7, 0, 1/3)", "equivalent_wavevectors": 8, "frequency_cm-1": 18, "speed_km_per_s": 1.8, "lifetime_ps": 21, "percent_of_heat": 4.9}, {"branch": 1, "at": "q = (1/7, 0, 1/3)", "equivalent_wavevectors": 8, "frequency_cm-1": 14, "speed_km_per_s": 1.7, "lifetime_ps": 24, "percent_of_heat": 4.7}, {"branch": 8, "at": "q = (1/7, 0, 0)", "equivalent_wavevectors": 4, "frequency_cm-1": 30, "speed_km_per_s": 3.3, "lifetime_ps": 8.4, "percent_of_heat": 3.9}, {"branch": 1, "at": "q = (1/7, 0, 2/3)", "equivalent_wavevectors": 8, "frequency_cm-1": 14, "speed_km_per_s": 1.3, "lifetime_ps": 44, "percent_of_heat": 3.7}, {"branch": 1, "at": "q = (1/7, 1/7, 1/3)", "equivalent_wavevectors": 8, "frequency_cm-1": 18, "speed_km_per_s": 1.4, "lifetime_ps": 19, "percent_of_heat": 2.1}, {"branch": 12, "at": "q = (1/7, 1/7, 1/3)", "equivalent_wavevectors": 8, "frequency_cm-1": 46, "speed_km_per_s": 2.7, "lifetime_ps": 5.0, "percent_of_heat": 2.0}], "heat_capacity_weighted_anharmonic_linewidth_percent_of_frequency": 4.9, "cubic_forces_at_classical_thermal_displacements_percent_of_harmonic": 21, "four_phonon_percent_of_heat_carrying_phonons_scattering": 29, "tunnelling_percent_of_conductivity": null}, "structure": {"cell": {"a": 6.013, "c": 32.902}, "sites": [["Ag", "2a", 0, 0, 0], ["Ag", "2c", 0, 0.5, 0.25], ["Ag", "4e", 0, 0, 0.3341], ["Ag", "4f", 0, 0.5, 0.5832], ["Ga", "2b", 0, 0, 0.5], ["Ga", "2d", 0, 0.5, 0.75], ["Ga", "4e", 0, 0, 0.1667], ["Al", "4f", 0, 0.5, 0.0832], ["Se", "8g", 0.2147, 0.2506, 0.1244], ["Se", "8g", 0.2151, 0.251, 0.4581], ["Se", "8g", 0.2182, 0.2505, 0.7918]], "relaxed_in": "r²SCAN", "starting_structure": "a guess, made by putting other elements into another crystal's structure, and relaxing or resizing it with learned potentials"}, "ground_state": {"method": "r²SCAN", "program": "dft", "energy_above_hull_meV_per_atom": 0, "magnetic_order": "none"}, "notes_on_the_results": {"notes": ["The conductivity would be 37% higher without four-phonon scattering, and 1% lower in the relaxation-time approximation.", "Our own correction for the longest sound waves, which phono3py's mesh samples poorly, gives 7% of the conductivity.", "The grains' walls are taken to scatter every phonon. The conductivity in grains includes 0.18 W/(m K) of tunnelling, which was calculated again with the walls' scattering added to the modes' widths. The values by axis within one grain include tunnelling.", "Tunnelling isn't calculated again for the mean values without four-phonon scattering and with one isotope of each element, but is held at 0.18 W/(m K).", "By the fitted force constants, the lowest optical mode at Γ is 23 cm⁻¹, moving the atoms mostly perpendicular to c, with 66% of its kinetic energy on Ag (31% on Ag3 and 17% on Ag4) and 32% on Se (18% on Se3 and 12% on Se1); and the lowest mode of the waves that double the cell, at the zone-boundary point q = (0, 0, 1), is 15 cm⁻¹, moving the atoms mostly perpendicular to c, with 48% of its kinetic energy on Ag (23% on Ag3 and 15% on Ag4) and 41% on Se (20% on Se3 and 11% on Se2). Under 40 cm⁻¹ the fit can be off by tens of cm⁻¹, and can hide a weak instability. A mode can be low because its atoms are heavy, so these shares needn't show which atom is held most loosely.", "At 300 K its phonons are strongly damped. Heat then also shifts their frequencies, which is left out, and can change the value by a third or more.", "A separate calculation of its harmonic spectrum, by frozen waves, found no imaginary mode at its own wavevectors."]}, "run_times": {"this_property": ["Drawing of randomly displaced supercells: 3 s on 4 vCPUs (AMD EPYC).", "r²SCAN single point, 74 runs: from 15 s (72 atoms, 3 k-points) to 78 s (120 atoms, 8 k-points) on 16 vCPUs, summing to 42 min.", "r²SCAN DFPT permittivity and Born charges with their ground state (24 atoms, 49 k-points, further k-points of its own for the field's response): 2.6 min on 16 vCPUs (AMD EPYC).", "phono3py and FourPhonon, phonon Boltzmann transport with three-phonon scattering and randomly sampled four-phonon processes, after a fit of force constants to given forces (24 atoms, 294 three-phonon q-points): 5.3 min on 16 vCPUs (Intel Xeon).", "Together these used 13 vCPU-hours."]}}